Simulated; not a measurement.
{"title": "H₂O breaking the Si–O back bond of (*O)₄Si, on bare α-quartz SiO₂(0001), closed by siloxane bridges", "sort": "cleavage of a back bond", "process": "chemical etching, by neutral molecules or atoms in a vacuum, with no ions, light or solvent", "equation": "(*O)₄Si + H₂O(g) → (*O)₃Si(OH) + *OH", "notation": "A star marks an atom that is bound to the rest of the solid, a dot a dangling bond, and (g) one molecule or atom in the gas.", "surface": "bare α-quartz SiO₂(0001), closed by siloxane bridges.", "molecules": ["H₂O, water"], "series": [{"series": "A molecule breaks one of a surface atom's bonds (the proton's relay: none; the surface: bare α-quartz SiO₂(0001), closed by siloxane bridges; the site: 1; the bond: to *O (a back bond); the atom's end groups: none; the atom's bonds to the solid: 4)", "what_changes": "the etchant", "here": "H₂O"}, {"series": "A molecule breaks one of a surface atom's bonds (the etchant: H₂O; the proton's relay: none; the surface: bare α-quartz SiO₂(0001), closed by siloxane bridges; the site: 1; the atom's end groups at first: none; the kind of bond: one to the solid; the earlier steps' gas: HF)", "what_changes": "the number of earlier steps on that atom", "here": "0, (*O)₄Si, bond to *O (a back bond)"}], "method": {"slab": "The slab was cut from the bulk crystal, with five planes of Si. Its lowest layers are held at the bulk's places, and their cut bonds are capped with OH. Its top was annealed with the learned potential PET-MAD-S 1.6, and r²SCAN+rVV10 then chose among several forms. For this record DFT relaxed all but the 56 held atoms of the slab's 126 (Si₃₅H₁₄O₇₇), in a periodic cell of 12.88 by 12.88 Å at 120° (1.44 nm²) that is 22.5 Å high. The cell's sides and the held atoms' places were set beforehand, with our DFT code, another plane-wave PAW code.", "dft": "Plane-wave PAW DFT in VASP 6.6.1, with a cutoff of 500 eV, the Γ point alone, Gaussian smearing of 0.01 eV and a dipole correction. Each gas is one molecule in a box, at the same cutoff. The PAW datasets are VASP's H_GW, O_GW_new and Si, whose projectors are applied in real space on slabs. Structures were converged on r²SCAN+rVV10's own forces, to 0.03 eV/Å unless a doubt says otherwise, by our optimiser, in which a learned potential only chooses the next point. Each energy is then a single point from a fresh start, with its total moment held at a whole number. Where a closed shell on a slab had orbitals that polarise easily, or a narrow gap, a start with opposed moments was tried too, and a triplet if that won, if the gap was narrow or, in r²SCAN+rVV10, if one atom had filled and empty levels close together. A molecule with a small gap was tried at other total moments. Other methods began from r²SCAN+rVV10's moments, and on a slab kept an open shell's total. The lowest state is given, and that search can miss a lower one. The values in HSE06-D3(BJ), rev-vdW-DF2 and RPBE are such single points on r²SCAN+rVV10's structures, and not those methods' own minima or saddles. RPBE has no dispersion term, so can put a state that dispersion binds, as it does a large adsorbed molecule, far too high. Short launches in RPBE start each run, seed its spins, and print the charges of r²SCAN+rVV10's orbitals, which they then hold still. Their energies and forces, of which VASP can warn, aren't used. HSE06's exact exchange is on VASP's coarser grid (PRECFOCK = Fast), which by an estimate puts about 1% of such cases off by 0.02 to 0.05 eV, or over 10% of a small value.", "search": "Paths were searched with the potential PET-MAD (PET-MAD-S 1.6, learned from r²SCAN without spin), with D3(BJ) added. From 4 choices of reacting atoms it relaxed 107 poses with the bonds half made, tried to climb from 17 of them to saddles, and drove the bonds from 10 other starts, and found 24 paths, repeats included. 2 of the lowest paths were then tried in DFT. Each saddle has a negative curvature in DFT, and was followed down on both sides. A lower path, or another reaction altogether, may exist. Any barrier between the gas and the path's start wasn't searched for in DFT. Beside those counts, a second search from 29 new starts, with another learned potential, offered DFT no further path. The lowest product was also sought by a second search, from new starts. ", "zero_point_terms": "They are harmonic, from the vibrations of 9 atoms at and around the reacting bonds, with all the others held. DFT's are from central differences of 0.03 Å, which soften the turning of an X–H, so that a free H₂'s or HF's reads up to about 200i cm⁻¹. "}, "known_errors": ["Where 17 saddles from the same search were set against experiments, mostly for small molecules on silicon and metals, r²SCAN+rVV10's energy from the gas was off by 0.38 eV on average (70% of their mean size), and too low in 16. Against seven measured activation energies of eliminations from silanes, halodisilanes and germanes in the gas, r²SCAN+rVV10 with zero-point terms was off by 0.18 eV on average (8%), and missed our mark on the changes between like reactions (0.28 eV off, or about 100% of their mean size). On those molecules ωB97M-V (7%) and CCSD(T) (5%) met our marks. The highest step of one atom's removal didn't predict the measured activation energies of eight whole etches of Si and SiO₂, and missed our mark. Three of those, all by halogens or their atoms, had a stage for which no path to a stable product was found, and the other five were off by 0.8 eV on average (about 80%). These checks, and any counts of repeated searches, are from calculations in our DFT code, another code. The quickest 26 of 28 steps that were searched afresh in both codes had the same sort of outcome, though in one a search found only a part of the path. Their r²SCAN+rVV10 barriers and other energies differed by a mean 0.018 eV (under 2%), and by at most 0.05 eV but for two reaction energies (0.13 and 0.28 eV), whose searches probably found different products. The other 2 weren't compared.", "In a random 44 steps with a whole barrier, a harder search from another seed moved that by a mean 0.04 eV (3%), and lowered no highest saddle by over 0.05 eV, but in two it found only a barrier 0.3 or 0.5 eV (5 or 48%) higher. Of eight with a partial or stray path, it lowered one by 1.05 eV (75% of those barriers' mean). Of 11 with no barrier, it gave a saddle in one. ", "Energies are electronic ones, extrapolated to no smearing, with no zero-point, thermal or entropy terms and no spin–orbit coupling. They hold for this slab and coverage, and the slab's size wasn't varied for this case."], "doubts": ["Some of these results are doubtful; see the notes after them."], "reacting_bonds": {"mechanism_searched": "The reacting Si atom gains OH, and the O atom from which it parts gains H.", "site_and_mechanism": "directly", "bonds_to_form": ["Si64–O127", "O62–H128"], "bonds_to_break": ["O127–H128", "Si64–O62"]}, "outcome": "Three saddles were found on the path. On the way other bonds change, and later change back (in intermediate 1, O71–H128 formed; in intermediate 2, Si86–O127 formed). A proton is held on the way by the surface's own O, so the surface helps this path as a base or a relay would. The proton first goes to another of the atom's bridging O atoms, and the highest saddle only rearranges that five-fold adduct. ", "values": [{"quantity": "barrier", "definition": "The energy of saddle 2 less that of the adsorbed complex. It's the path's largest rise from a minimum to a later saddle. The path itself starts 0.03 eV above the latter, and no barrier between those two was calculated.", "eV": {"r²SCAN+rVV10": 2.06, "HSE06-D3(BJ)": 2.16, "rev-vdW-DF2": 2.0, "RPBE": 2.46}, "agreement": "The slab's 3 methods with dispersion span 0.16 eV, or 8% of r²SCAN+rVV10's value.", "zero_point_term_to_add_eV": {"r²SCAN+rVV10": 0.04}}, {"quantity": "saddle's energy from the gas", "definition": "The energy of saddle 2 less that of the reactants apart. It's negative where the saddle lies below the gas's level.", "eV": {"r²SCAN+rVV10": 1.86, "HSE06-D3(BJ)": 1.98, "rev-vdW-DF2": 1.83, "RPBE": 2.49}, "agreement": "The slab's 3 methods with dispersion agree on the sign, and span 0.15 eV, or 8% of r²SCAN+rVV10's value. RPBE, without dispersion, has the same sign as r²SCAN+rVV10.", "zero_point_term_to_add_eV": {"r²SCAN+rVV10": 0.07}}, {"quantity": "reverse barrier", "definition": "The energy of saddle 2 less that of the path's end. It's the largest such rise on the way back from the path's end.", "eV": {"r²SCAN+rVV10": 2.36, "HSE06-D3(BJ)": 2.4, "rev-vdW-DF2": 2.3, "RPBE": 2.75}, "agreement": "The slab's 3 methods with dispersion span 0.10 eV, or 4% of r²SCAN+rVV10's value.", "zero_point_term_to_add_eV": {"r²SCAN+rVV10": 0.02}}, {"quantity": "adsorption energy", "definition": "The energy of the adsorbed complex less that of the reactants apart. It's negative where the gas binds, before it reacts. Only places near the reacting sites were searched.", "eV": {"r²SCAN+rVV10": -0.2, "HSE06-D3(BJ)": -0.18, "rev-vdW-DF2": -0.17, "RPBE": 0.03}, "agreement": "The slab's 3 methods with dispersion agree on the sign, and span 0.03 eV, or 15% of r²SCAN+rVV10's value.", "zero_point_term_to_add_eV": {"r²SCAN+rVV10": 0.04}}, {"quantity": "reaction energy", "definition": "The energy of the path's end less that of the reactants apart. It's negative where the step releases energy. The product is the minimum in which this path ends, and may not be the lowest.", "eV": {"r²SCAN+rVV10": -0.51, "HSE06-D3(BJ)": -0.42, "rev-vdW-DF2": -0.47, "RPBE": -0.26}, "agreement": "The slab's 3 methods with dispersion agree on the sign, and span 0.09 eV, or 18% of r²SCAN+rVV10's value. RPBE, without dispersion, has the same sign as r²SCAN+rVV10.", "zero_point_term_to_add_eV": {"r²SCAN+rVV10": 0.05}}, {"quantity": "reaction energy to the lowest product found", "definition": "The same equation's energy, to the lowest product of a separate search over sites and conformers, which was built by rule and relaxed by DFT. No path to that product is given. This case's series take this value. Its route or site: directly. In it O62 is bonded to H128 and Si48; Si64 is bonded to O83, O127, O71 and O120; O127 is bonded to H129 and Si64; H128 is bonded to O62.", "eV": {"r²SCAN+rVV10": -0.7, "HSE06-D3(BJ)": -0.63, "rev-vdW-DF2": -0.67, "RPBE": -0.44}, "agreement": "The slab's 3 methods with dispersion agree on the sign, and span 0.07 eV, or 10% of r²SCAN+rVV10's value. RPBE, without dispersion, has the same sign as r²SCAN+rVV10."}], "rate_constants": {"about": "log₁₀ of rates in s⁻¹ over one saddle at one site, by harmonic transition-state theory. Each takes its method's energies, and r²SCAN+rVV10's quantum vibrations of the atoms that the zero-point terms cover, with those under 50 cm⁻¹ raised to that. The spread is that of the methods with dispersion. It isn't the whole error, since tunnelling, other paths, anharmonic motion and the other atoms' entropy are left out. None is given where a barrier is too low for the theory, or from a molecule that the method binds by under 3kT. They haven't been checked against measurements, and aren't rates of growth or etching.", "tables": [{"of": "From the gas over saddle 2. It's for a free site and an ideal gas at 1 Torr, and holds while adsorbed molecules mostly desorb again. None is given where they would mostly fill the site.", "rates": [{"celsius": 25, "log10_per_second": {"r²SCAN+rVV10": -30.1, "HSE06-D3(BJ)": -32.2, "rev-vdW-DF2": -29.7, "RPBE": -40.8}, "spread_in_decades": 2.5}, {"celsius": 250, "log10_per_second": {"r²SCAN+rVV10": -16.2, "HSE06-D3(BJ)": -17.4, "rev-vdW-DF2": -16.0, "RPBE": -22.3}, "spread_in_decades": 1.4}, {"celsius": 600, "log10_per_second": {"r²SCAN+rVV10": -8.7, "HSE06-D3(BJ)": -9.4, "rev-vdW-DF2": -8.6, "RPBE": -12.4}, "spread_in_decades": 0.8}]}, {"of": "From the adsorbed complex over saddle 2. The molecule can desorb instead, so this doesn't rank gases by how readily they react.", "rates": [{"celsius": 25, "log10_per_second": {"r²SCAN+rVV10": -24.7, "HSE06-D3(BJ)": -26.4, "rev-vdW-DF2": -23.7, "RPBE": null}, "spread_in_decades": 2.7}, {"celsius": 250, "log10_per_second": {"r²SCAN+rVV10": -9.8, "HSE06-D3(BJ)": -10.8, "rev-vdW-DF2": -9.3, "RPBE": null}, "spread_in_decades": 1.5}]}, {"of": "Backwards from the path's end over saddle 2.", "rates": [{"celsius": 25, "log10_per_second": {"r²SCAN+rVV10": -28.1, "HSE06-D3(BJ)": -28.7, "rev-vdW-DF2": -27.0, "RPBE": -34.6}, "spread_in_decades": 1.7}, {"celsius": 250, "log10_per_second": {"r²SCAN+rVV10": -10.9, "HSE06-D3(BJ)": -11.2, "rev-vdW-DF2": -10.3, "RPBE": -14.6}, "spread_in_decades": 0.9}, {"celsius": 600, "log10_per_second": {"r²SCAN+rVV10": -1.7, "HSE06-D3(BJ)": -2.0, "rev-vdW-DF2": -1.4, "RPBE": -4.0}, "spread_in_decades": 0.6}]}]}, "states": {"about": "All of these are r²SCAN+rVV10's, unless a key names another method. An atom's number is its place in the cell, and a bonded neighbour is any atom within about 1.3 times the sum of the covalent radii, which at a saddle can be a mere contact. Energies count from the surface before the step, with any arriving gas far away. An imaginary wavenumber is from DFT's curvature along a direction that the optimiser's model gave, so its size is roughly a lower limit. Stiff vibrations are the harmonic ones above 1300 cm⁻¹, of the atoms around the reacting bonds alone. A slab's gap and edges are those of the whole thin slab at its k-points, surface states and underside included, so they aren't the material's own. Where a molecule has no bound empty level, its LUMO is a state of its box. The dipole is the whole cell's, and is positive where its positive end is on top. Bader's charges are from VASP's smooth valence density, in basins that critic2 found, and in tests lay up to 0.23 e from those of our DFT code (about 6% of Si's, and 10% of H's). ", "in_order": [{"state": "the surface before the step", "is": "a minimum", "lengths_Å": {"Si64–O62": 1.62}, "bonded_neighbours_Å": {"O62": "Si48 1.62, Si64 1.62", "Si64": "O71 1.60, O120 1.61, O83 1.61, O62 1.62"}, "bader_charges_e": {"O62": -1.63, "Si64": 3.24}, "gap_eV": {"r²SCAN+rVV10": 6.52, "HSE06-D3(BJ)": 7.71}, "band_edges_from_the_vacuum_eV": {"r²SCAN+rVV10": {"highest_filled": -8.78, "lowest_empty": -2.26}, "HSE06-D3(BJ)": {"highest_filled": -9.71, "lowest_empty": -2.01}}, "dipole_e_Å": -0.36, "angles_deg": {"Si64–O62–Si48": 132}}, {"state": "the arriving gas", "is": "a molecule of H₂O", "lengths_Å": {"O127–H128": 0.96}, "stiff_vibrations_per_cm": [1629, 3778, 3882], "bonded_neighbours_Å": {"O127": "H128 0.96, H129 0.96", "H128": "O127 0.96"}, "bader_charges_e": {"O127": -1.25, "H128": 0.62}, "homo_lumo_gap_eV": {"r²SCAN+rVV10": 7.19, "HSE06-D3(BJ)": 7.95}}, {"state": "the adsorbed complex", "is": "a minimum off the path, the lowest that was found with the gas whole, which may lie at another site", "energy_eV": -0.2, "lengths_Å": {"O127–H128": 0.96, "H129–O78": 2.39, "H129–O71": 2.47}, "stiff_vibrations_per_cm": [1626, 3761, 3863], "bonded_neighbours_Å": {"O71": "Si64 1.60, Si86 1.61", "O78": "Si66 1.61, Si85 1.62", "O127": "H128 0.96, H129 0.96", "H128": "O127 0.96", "H129": "O127 0.96"}, "bader_charges_e": {"O71": -1.62, "O78": -1.62, "O127": -1.24, "H128": 0.61, "H129": 0.63, "sum over the atoms from the gas": 0.0}, "gap_eV": {"r²SCAN+rVV10": 5.15, "HSE06-D3(BJ)": 6.45}, "dipole_e_Å": -0.39}, {"state": "the path's start", "is": "a minimum", "energy_eV": -0.17, "lengths_Å": {"Si64–O127": 3.08, "O62–H128": 4.78, "O127–H128": 0.96, "Si64–O62": 1.63}}, {"state": "saddle 1", "is": "a saddle", "energy_eV": 1.5, "lengths_Å": {"Si64–O127": 1.77, "O62–H128": 3.23, "O127–H128": 1.52, "Si64–O62": 1.74}, "angles_deg": {"H128–O127–Si64": 77, "O62–Si64–O127": 162, "O127–H128–O62": 86, "Si64–O62–H128": 35}, "imaginary_wavenumber_per_cm": 256, "stiff_vibrations_per_cm": [2702, 3851], "bonded_neighbours_Å": {"O62": "Si48 1.61, Si64 1.74", "Si64": "O83 1.62, O120 1.64, O62 1.74, O127 1.77, O71 1.81", "O127": "H129 0.96, Si64 1.77", "H128": "O71 1.04"}, "bader_charges_e": {"O62": -1.62, "Si64": 3.25, "O127": -1.41, "H128": 0.71, "sum over the atoms from the gas": -0.06}, "gap_eV": {"r²SCAN+rVV10": 5.88, "HSE06-D3(BJ)": 7.08}, "dipole_e_Å": -0.14, "other_bonds_since_the_reactants": "O71–H128 formed"}, {"state": "intermediate 1", "is": "a minimum", "energy_eV": 1.47, "lengths_Å": {"Si64–O127": 1.69, "O62–H128": 3.22, "O127–H128": 2.05, "Si64–O62": 1.73}, "other_bonds_since_the_reactants": "O71–H128 formed"}, {"state": "saddle 2", "is": "a saddle", "energy_eV": 1.86, "lengths_Å": {"Si64–O127": 1.68, "O62–H128": 2.77, "O127–H128": 2.99, "Si64–O62": 1.75}, "angles_deg": {"H128–O127–Si64": 58, "O62–Si64–O127": 154, "O127–H128–O62": 71, "Si64–O62–H128": 64}, "imaginary_wavenumber_per_cm": 586, "stiff_vibrations_per_cm": [3704, 3832], "bonded_neighbours_Å": {"O62": "Si48 1.61, Si64 1.75", "Si64": "O120 1.64, O83 1.64, O127 1.68, O62 1.75, O71 1.90", "O127": "H129 0.96, Si64 1.68", "H128": "O71 0.97"}, "bader_charges_e": {"O62": -1.62, "Si64": 3.25, "O127": -1.43, "H128": 0.7, "sum over the atoms from the gas": -0.08}, "gap_eV": {"r²SCAN+rVV10": 5.54, "HSE06-D3(BJ)": 6.76}, "dipole_e_Å": -0.32, "other_bonds_since_the_reactants": "O71–H128 formed"}, {"state": "intermediate 2", "is": "a minimum", "energy_eV": 1.01, "lengths_Å": {"Si64–O127": 1.8, "O62–H128": 2.12, "O127–H128": 3.05, "Si64–O62": 1.67}, "other_bonds_since_the_reactants": "O71–H128 and Si86–O127 formed"}, {"state": "saddle 3", "is": "a saddle", "energy_eV": 1.48, "lengths_Å": {"Si64–O127": 1.66, "O62–H128": 1.5, "O127–H128": 3.16, "Si64–O62": 1.92}, "angles_deg": {"H128–O127–Si64": 38, "O62–Si64–O127": 155, "O127–H128–O62": 90, "Si64–O62–H128": 74}, "imaginary_wavenumber_per_cm": 272, "stiff_vibrations_per_cm": [2655, 3851], "bonded_neighbours_Å": {"O62": "Si48 1.60, Si64 1.92", "Si64": "O83 1.62, O120 1.62, O127 1.66, O71 1.80, O62 1.92", "O127": "H129 0.96, Si64 1.66", "H128": "O71 1.04"}, "bader_charges_e": {"O62": -1.59, "Si64": 3.24, "O127": -1.43, "H128": 0.7, "sum over the atoms from the gas": -0.08}, "gap_eV": {"r²SCAN+rVV10": 5.94, "HSE06-D3(BJ)": 7.14}, "dipole_e_Å": -0.28, "other_bonds_since_the_reactants": "O71–H128 formed"}, {"state": "the path's end", "is": "a minimum", "energy_eV": -0.51, "lengths_Å": {"Si64–O127": 1.61, "O62–H128": 0.96, "O127–H128": 4.25, "Si64–O62": 3.56}, "stiff_vibrations_per_cm": [3741, 3868], "bonded_neighbours_Å": {"O62": "H128 0.96, Si48 1.59", "Si64": "O127 1.61, O83 1.61, O120 1.62, O71 1.63", "O127": "H129 0.96, Si64 1.61", "H128": "O62 0.96"}, "bader_charges_e": {"O62": -1.48, "Si64": 3.25, "O127": -1.45, "H128": 0.67, "sum over the atoms from the gas": -0.11}, "gap_eV": {"r²SCAN+rVV10": 5.99, "HSE06-D3(BJ)": 7.18}, "dipole_e_Å": 0.08}]}, "structures": {"about": "Positions in Å of the reacting groups and the atoms that hold them, with the vacuum along +z. The minima and saddles are r²SCAN+rVV10's. The slab is periodic in its plane, so two bonded atoms may be printed a cell apart.", "the path's start": "Si48 -2.74 3.07 10.72; O62 -1.51 3.43 11.71; Si64 -1.38 3.51 13.33; O71 -0.32 4.66 13.67; O83 -2.84 3.80 13.93; O120 -0.85 2.08 13.85; O127 -0.92 3.71 16.37; H128 0.03 3.84 16.21; H129 -0.99 2.79 16.63", "saddle 1": "Si48 -2.68 3.11 10.82; O62 -1.59 3.51 11.93; Si64 -1.46 3.44 13.67; O71 -0.18 4.71 13.51; O83 -3.01 3.81 13.98; O120 -1.02 1.86 13.70; O127 -0.92 3.73 15.32; H128 0.07 4.55 14.51; H129 -0.93 2.97 15.92", "saddle 2": "Si48 -2.73 3.10 10.82; O62 -1.68 3.54 11.96; Si64 -1.51 3.59 13.70; O71 0.01 4.64 13.24; O83 -3.12 3.73 13.97; O120 -0.93 2.06 13.86; O127 -1.14 4.32 15.16; H128 0.83 4.24 12.91; H129 -1.92 4.36 15.73", "saddle 3": "Si48 -2.75 3.07 10.78; O62 -1.62 3.37 11.87; Si64 -1.38 3.59 13.77; O71 -0.14 4.61 12.96; O83 -2.98 3.78 13.98; O120 -0.87 2.06 13.92; O127 -0.88 4.38 15.15; H128 -0.42 4.25 12.03; H129 -1.54 4.43 15.84", "the path's end": "Si48 -2.48 3.08 10.68; O62 -0.94 3.27 11.06; Si64 -1.14 3.51 14.60; O71 -0.48 4.55 13.55; O83 -2.74 3.63 14.56; O120 -0.80 2.05 13.99; O127 -0.53 3.82 16.06; H128 -0.68 3.81 11.81; H129 -0.95 3.45 16.84"}, "notes_on_the_results": {"doubts": ["Its highest filled level lies at its back.", "At saddle 2 none of the step's own bonds is clearly forming or breaking: each is either well beyond a bond's length or little changed by the unstable mode, in which H128 moves most. So it's either a very loose saddle or that of another motion on the way, such as a group's turning. Values that rest on it are this path's, and a better path may lie lower."]}, "run_times": ["search for the lowest product with the learned potential PET-MAD and D3(BJ) (129 atoms): 755 s on 16 vCPUs (AMD EPYC).", "search for the step's paths with the learned potential PET-MAD and D3(BJ) (129 atoms): 5,257 s on 16 vCPUs (AMD EPYC).", "starts for a second search with the learned potential PET-MAD and D3(BJ) (129 atoms): 346 s on 8 vCPUs (AMD EPYC).", "searches for saddles and their ends with a learned potential, and not DFT (129 atoms): 92 s on one shared H100.", "first guesses at the step's saddles with the learned potential PET-MAD and D3(BJ) (129 atoms): 367 s on 16 vCPUs (AMD EPYC).", "relaxations with a learned potential, and not DFT (129 atoms): 57 s on one shared H100.", "checks of the proposed structures with the learned potential PET-MAD and D3(BJ) (129 atoms): 20 s on 8 vCPUs (Intel Xeon).", "single points of a molecule or a capped cluster in HSE06-D3(BJ), ωB97M-V, r²SCAN+rVV10, in a triple-zeta basis, in PySCF (3 atoms): 12 s on 8 vCPUs (AMD EPYC).", "CCSD(T) of a molecule or a capped cluster in a triple-zeta basis, with MP2 in a quadruple-zeta one, in PySCF (3 atoms): 6 s on 8 vCPUs (AMD EPYC)."]}